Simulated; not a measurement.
{"formula": "Nb2MoRh", "space_group": "P4/mmm", "property": "Bader charges", "method": {"name": "r²SCAN, with Bader's analysis of the density", "program": "our DFT code", "known_error": "In our tests on over 100 crystals, our DFT code's and VASP's mean charges of an element differed by 0.01 e in the median, and by about 0.3 e at most, in perchlorates, where our DFT code's match a calculation with all the electrons."}, "notes": ["A Bader charge is not an oxidation state: in a salt it's usually smaller, and in an alloy it also counts how the atoms share the space.", "Our own script averages the atoms' charges, and gives any maximum of the density on a bond between two like atoms of a non-metal or metalloid to those atoms.", "Electrons between the atoms, as in an electride, count as an atom's unless the density has a maximum there."], "structure": {"cell": {"a": 3.217, "c": 6.308}, "sites": [["Nb", "2g", 0, 0, 0.2444], ["Mo", "1c", 0.5, 0.5, 0], ["Rh", "1d", 0.5, 0.5, 0.5]], "relaxed_in": "r²SCAN", "starting_structure": "a calculated one from the Alexandria database"}, "values": {"mean_charges_e": {"Nb": 0.89, "Mo": -0.54, "Rh": -1.23}, "mean_basin_volumes_Å3": {"Nb": 14.3, "Mo": 17.5, "Rh": 19.2}}, "ground_state": {"method": "r²SCAN", "program": "our DFT code", "energy_above_hull_meV_per_atom": 25, "magnetic_order": "none"}, "run_times": {"this_property": ["Our DFT code, r²SCAN single point with Bader charges (4 atoms, 3,150 k-points): 20 s on 4 vCPUs (AMD EPYC)."]}}